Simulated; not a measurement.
{"formula": "TbNiC2", "space_group": "Amm2", "property": "electric field gradients and quadrupole couplings", "method": {"name": "r²SCAN", "program": "our DFT code", "known_error": "In our tests on 74 crystals, 83 quadrupole couplings of various elements lay typically 10% from the measured ones, and within 25% four times in five, though small ones can be far off."}, "notes": ["The gradients are for atoms at rest. Vzz is the tensor's principal value of largest size. A coupling is the size of eQVzz/h, for the isotope's tabulated quadrupole moment Q (Stone, IAEA, INDC(NDS)-0833, 2021).", "The gradient at Ni is less sure than the known error says. In our repeats of gradients over 0.3 × 10²¹ V/m² that passed our other checks, our DFT code's and VASP's sizes differed by over a quarter at 17 of 48 sites of Ni and 12 of 44 of Ir, against 4% of all others.", "In our tests on five metals of lanthanides with 4f in the core, each relaxed in both codes, our DFT code's and VASP's gradients at atoms other than the lanthanide and Pt differed by up to a quarter, and small ones and their asymmetries by more.", "Any hyperfine field from the 4f moments of Tb is left out.", "The remaining notes are on the crystal's structure and ground state.", "Tb is calculated as trivalent, with its 4f electrons held in the core, so their moment and levels are left out. Its PAW file is pslibrary's, regenerated with an added f projector that was set by agreement with VASP."], "caution": "Some of these results are doubtful; see the notes after them.", "values": {"sites": {"Tb": {"Vzz_1e21_V_per_m2": null}, "Ni": {"Vzz_1e21_V_per_m2": -0.97, "asymmetry": 0.98, "isotope": "61Ni", "quadrupole_coupling_size_MHz": 3.79, "highest_NQR_line_MHz": 2.18}, "C": {"Vzz_1e21_V_per_m2": -2.89, "asymmetry": 0.28}}}, "structure": {"cell": {"a": 3.627, "b": 4.483, "c": 5.991}, "sites": [["Tb", "2a", 0, 0, 0], ["Ni", "2b", 0.5, 0, 0.3901], ["C", "4e", 0.5, 0.1524, 0.6996]], "relaxed_in": "r²SCAN", "starting_structure": "a calculated one from the Materials Project"}, "ground_state": {"method": "r²SCAN", "program": "our DFT code", "energy_above_hull_meV_per_atom": 0, "magnetic_order_without_4f_moments": "none"}, "notes_on_the_results": {"notes": ["In 10²¹ V/m², Vzz comes out as +4.0 (asymmetry 0.67) at Tb. That isn't given as a value, since the 4f electrons are frozen as a round shell, which leaves out their own gradient.", "By Löwdin's projections, Ni's d orbitals hold 8.70 electrons, and dxy + dx²−y² − (dxz + dyz)/2 − dz² is +0.15, with z along the axis of Vzz. These counts move charge from anions to cations, so they compare only between sites with like neighbours, and to about 0.03 electron. A positive imbalance makes Vzz more positive, but uneven p orbitals, which aren't counted, often outweigh it.", "At C, a coarser mesh of k-points may change the gradient by up to a quarter, or by 0.04 × 10²¹ V/m² where it is small.", "Where the asymmetry is near 1, Vzz's sign and axis say little."]}, "run_times": {"this_property": ["Our DFT code, r²SCAN single point with electric field gradients, 2 runs (4 atoms): 13 s (7,776 k-points) and 32 s (20,000 k-points) on 16 vCPUs (AMD EPYC).", "Our DFT code, r²SCAN single point (4 atoms, 4,050 k-points): 36 s on 4 vCPUs (AMD EPYC).", "Together these used 14 vCPU-minutes."]}}